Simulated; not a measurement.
{"formula": "Ca", "space_group": "Fm-3m", "property": "a first look at the mean thermal expansion and, from orthorhombic up, each axis's", "method": {"name": "quasi-harmonic phonons in a learned potential, starting from the crystal as relaxed in r²SCAN", "program": "the learned potential PET-OMAD", "settings": {"potential": "PET-OMAD"}, "run_in": "PET-OMAD", "by_quantity": ["bulk modulus: PET-OMAD, Reuss's bound at 300 K, on a structure that the potential relaxed and DFT didn't", "Grüneisen parameter, linear thermal expansion: PET-OMAD, quasi-harmonic to first order, on a structure that the potential relaxed and DFT didn't, at 300 K", "heat capacity: PET-OMAD, quasi-harmonic to first order, at constant pressure, on a structure that the potential relaxed and DFT didn't, at 300 K"], "in_general": "The potential, not DFT, relaxes the crystal, whose phonons are calculated with it pulled and pushed. Grüneisen's relation gives the expansion, at the volume of 0 K. A potential's phonons can change erratically with strain. Which axis expands most is often wrong. The potential gives the forces and stresses. Our own scripts relax the crystal and take its compliance and force constants by finite differences, phonopy interpolates those, and the scripts sum over the modes.", "caveats": ["This first-order formula was chosen here over the full quasi-harmonic one because it matched measured expansions better, and this crystal may have been among those compared."]}, "values": {"mean_linear_thermal_expansion_at_300_K_by_a_learned_potential_in_10⁻⁶/K": 21.2, "mean_linear_thermal_expansion_from_300_to_1000_K_by_a_learned_potential_in_10⁻⁶/K": null, "mean_Grüneisen_parameter_at_300_K_by_a_learned_potential": 1.13, "thermal_pressure_coefficient_at_300_K_by_a_learned_potential_in_MPa/K": 1.12, "Reuss_bulk_modulus_at_300_K_by_a_learned_potential_in_GPa": "17.0 (and 17.7 at 0 K without vibrations)", "heat_capacity_at_constant_pressure_at_300_K_by_a_learned_potential_in_J/(K·mol_of_atoms)": 24.8, "thermal_expansion_along_a_at_300_K_by_a_learned_potential_in_10⁻⁶/K": 21.2, "thermal_expansion_along_b_at_300_K_by_a_learned_potential_in_10⁻⁶/K": 21.2, "thermal_expansion_along_c_at_300_K_by_a_learned_potential_in_10⁻⁶/K": 21.2}, "structure": {"cell": {"a": 5.568}, "sites": [["Ca", "4a", 0, 0, 0]], "relaxed_in": "r²SCAN", "starting_structure": "a measured one from the Crystallography Open Database"}, "notes_on_the_results": {"notes": ["Thermal expansion, quasi-harmonic to first order, in the learned potential PET-OMAD, which learned PBEsol. The potential itself relaxed the crystal, to 40.40 Å³ per atom, and every value here is for that structure, which DFT didn't relax. The phonons are on a dense mesh, with the crystal pulled and pushed a little. It leaves out electrons, spins, defects, melting and other changes of phase, and any anharmonicity beyond the modes' shift with strain.", "At 300 K the mean linear coefficient is 21.2 × 10⁻⁶/K. The mean coefficient is 17.1 at 100 K, 20.5 at 200 K, 21.5 at 400 K, 21.6 at 500 K and 21.7 at 700 K. By 1000 K its mean length has changed by over 1.7%, beyond which this first-order theory isn't trusted. At face value, and if the crystal stays solid, it gives an average of 21.7 from 300 to 1000 K, which isn't counted as a result. The modes and the stiffness are kept as at 0 K, so a real crystal's coefficient usually rises further when hot.", "At 300 K the coefficient is the mean Grüneisen parameter, 1.13, times the heat capacity, 0.99 J/(K cm³), over three times the bulk modulus, 17.5 GPa by Reuss's bound, all at the volume that zero-point motion gives at 0 K. The first two multiply to the thermal pressure coefficient, by which the pressure rises at fixed volume: 1.12 MPa/K.", "The lowest third of the modes, at 76 cm⁻¹ on average, have a Grüneisen parameter of 0.83, and add 5.3 × 10⁻⁶/K to the mean coefficient. For the middle third (114 cm⁻¹) those are 1.10 and 6.9, and for the highest (146 cm⁻¹) 1.46 and 9.0.", "Zero-point motion changes the static crystal's volume by +0.56%, and warming to 300 K by a further +1.47%. That takes the bulk modulus from the static crystal's 17.7 GPa to 17.0. The heat capacity at 300 K is 24.3 J/(K·mol of atoms) at constant volume, and 24.8 at constant pressure."]}, "run_times": {"this_calculation": ["The learned potential PET-OMAD, relaxation (1 atom): 8 s on 4 vCPUs (AMD EPYC).", "The learned potential PET-OMAD, relaxation, and quasi-harmonic phonons in supercells (1-atom unit cell): 18 s on 4 vCPUs (AMD EPYC).", "Together these used 1.7 vCPU-minutes."]}}